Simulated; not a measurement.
{"formula": "CuCm2(SO4)2(TeO3)2", "space_group": "P-1", "property": "magnetic ground state among collinear orders", "method": {"name": "r²SCAN+U (U = 3 eV on Cu)", "program": "dft", "known_error": "It can choose the wrong order, or give one to a crystal that really has none, and on three antiferromagnets of divalent Cu in our tests, r²SCAN with a U made the strongest coupling 1.3 to 1.9 times the measured one."}, "notes": ["The moments are spins alone, and a site's is that within a sphere whose radius is about 0.4 of its atom's shortest bond.", "A label such as O4 counts that element's sites, in the structure's order.", "The values with spin–orbit coupling rest on a further run, with no atom moved and the spins started along c. All the others leave it out.", "Nearly all the compounds of Cm from which the hull is built are copies of like elements' compounds, so a missing competing phase is likelier than usual.", "In our tests on ten oxides and oxychlorides of divalent Cu, the gap in r²SCAN with a U missed measured ones by 0.4 eV on average, and was from 1.0 too narrow to 0.4 too wide.", "With spin–orbit coupling a gap in r²SCAN+U is usually too narrow, so it needn't be nearer the real one than the gap without."], "caution": "Some of these results are doubtful; see the notes after them.", "structure": {"cell": {"a": 5.224, "b": 7.993, "c": 8.291, "alpha": 62.1, "beta": 74.19, "gamma": 85.37}, "sites": [["Cu", "1a", 0, 0, 0], ["Cm", "2i", 0.0697, 0.2498, 0.5196], ["Te", "2i", 0.4915, 0.732, 0.1485], ["S", "2i", 0.2546, 0.745, 0.7558], ["O", "2i", 0.1345, 0.7483, 0.9352], ["O", "2i", 0.1493, 0.5834, 0.7474], ["O", "2i", 0.1832, 0.9171, 0.5957], ["O", "2i", 0.2545, 0.9278, 0.1514], ["O", "2i", 0.263, 0.5629, 0.3834], ["O", "2i", 0.2711, 0.1859, 0.7638], ["O", "2i", 0.4535, 0.2616, 0.276]], "relaxed_in": "r²SCAN+U (U = 3 eV on Cu)", "starting_structure": "a guess, made by putting other elements into another crystal's structure, with its cell estimated from like compounds, by learned potentials and a fit to DFT's volumes"}, "values": {"magnetic_order": "antiferromagnetic", "kind_of_order_is_decided_in_this_method": true, "net_moment_μB_per_formula_unit": 0.0, "site_moments_μB": {"Cu": [0.72, -0.72], "Cm": [6.45, -6.45], "O4": [0.06, -0.06], "O6": [0.05, -0.05]}, "with_spin_orbit": {"sizes_of_spin_moments_μB": {"Cu": 0.72, "Cm": 6.27}}, "without_it_on_the_same_k_points": {"sizes_of_spin_moments_μB": {"Cu": 0.72, "Cm": 6.45}}, "list_of_orders": [{"order": "the ground state's order (spins opposed in none of the Cm–Cu pairs at 3.44 Å, all of the Cm–Cm pairs at 3.88 Å, none at 4.29 Å and all of the Cu–Cu pairs at 5.22 Å)", "energy_meV_per_magnetic_atom": -2.5}, {"order": "spins opposed in none of the Cm–Cu pairs at 3.44 Å, all of the Cm–Cm pairs at 3.88 Å, all at 4.29 Å and all of the Cu–Cu pairs at 5.22 Å", "energy_meV_per_magnetic_atom": -2.5}, {"order": "spins opposed in none of the Cm–Cu pairs at 3.44 Å, all of the Cm–Cm pairs at 3.88 Å, none at 4.29 Å and none of the Cu–Cu pairs at 5.22 Å", "energy_meV_per_magnetic_atom": -1.5}, {"order": "spins opposed in all of the Cm–Cu pairs at 3.44 Å, all of the Cm–Cm pairs at 3.88 Å, none at 4.29 Å and all of the Cu–Cu pairs at 5.22 Å", "energy_meV_per_magnetic_atom": -1.2}, {"order": "parallel spins", "energy_meV_per_magnetic_atom": 0}, {"order": "Cm opposed to Cu (spins opposed in all of the Cm–Cu pairs at 3.44 Å, none of the Cm–Cm pairs at 3.88 Å, none at 4.29 Å and none of the Cu–Cu pairs at 5.22 Å)", "energy_meV_per_magnetic_atom": 0.0}]}, "ground_state": {"method": "r²SCAN+U", "program": "dft", "energy_above_hull_meV_per_atom": 0}, "notes_on_the_results": {"notes": ["By their coarse meshes of k-points, the list's energies can be several meV off.", "Spins are parallel out to 3.44 Å, and opposed in all of the Cm–Cm pairs at 3.88 Å and in none at 4.29 Å. The spins form (110) layers 1.3 to 1.4 Å apart, three up and three down.", "This is the lowest state found from 17 collinear starts. The list's distances and energies, per Cu or Cm atom, are from rougher runs with fewer k-points, on the structure relaxed from parallel spins. With the full k-points, and relaxed only where that promised a gain, this state lies 2.5 meV per Cu or Cm atom below parallel spins. Relaxing this order promised next to no gain, so its structure is the one to which the parallel start relaxed. The list leaves out further states, from −1.5 up.", "The electrons with a U may settle in several states, and this is the lowest that a search found in this cell.", "The ground state's band edges weren't searched for again with spin–orbit coupling, so its gap with that may be too wide."]}}